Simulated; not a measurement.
{"formula": "YRhIr2B2", "space_group": "Cmmm", "property": "optical response and colour of a metal", "method": {"name": "r²SCAN", "program": "dft", "known_error": "In our tests on 21 metals, its reflectance near 633 nm missed the measured one by 4 percentage points in the median, but by 19 to 28 in copper, TiN and AuAl₂, and in an earlier test by 38 in VN."}, "notes": ["The spectrum is that of independent particles, without local fields or spin–orbit coupling. The free electrons' damping isn't calculated, but taken as 0.1 eV. The transitions between bands are smeared by 0.1 eV, and their lifetimes, which would smooth peaks and dips, are left out.", "A reflectance is a flat surface's at normal incidence, and the colour is that of its mirror reflection in daylight. They and ε are means over polarisations. The film is free-standing and has that mean ε, and the sunlight is AM1.5G. The sphere is far smaller than the wavelength, and a value for a range is a mean over photon energy.", "The lowest plasmon is taken as the first energy at which ε₁ rises through zero with an ε₂ under 2, or under 5 if that zero is sharp. The strongest peak of energy loss can lie far higher. Over 8 eV ε₁ often grazes zero, so the plasmon can be many eV wide, and another zero could have counted. Its energy hasn't been tested against measurement."], "values": {"unscreened_plasma_energy_of_free_electrons_eV": 4.55, "least_unscreened_plasma_energy_over_polarisations_eV": 3.03, "polarisation_of_plasmon_and_onset": "along c", "lowest_plasmon_eV": 19.72, "interband_onset_eV": null, "reflectance_percent": {"450 nm": 48, "550 nm": 54, "633 nm": 58, "650 nm": 59}, "permittivity_at_633_nm": {"ε1": 1.0, "ε2": 21}, "interband_ε2": {"0.5 eV": 52, "0.75 eV": 39, "1 eV": 21, "1.25 eV": 19, "1.5 eV": 20, "2 eV": 20, "3 eV": 15, "5 eV": 9.2}, "colour_CIELAB": {"L*": 79, "a*": 1, "b*": 7, "C*": 7}, "sunlight_absorbed_by_an_opaque_piece_percent": 42, "daylight_through_a_10_nm_film_percent": 25, "width_of_hyperbolic_range_eV": 0.0, "absorption_of_a_small_sphere_in_water_um2_per_um3": {"400 to 700 nm": 16, "700 to 1350 nm": 4.2}, "mean_interband_ε2_from_800_to_2500_nm": 28}, "structure": {"cell": {"a": 5.436, "b": 9.38, "c": 3.123}, "sites": [["Y", "2a", 0, 0, 0], ["Rh", "2c", 0.5, 0, 0.5], ["Ir", "4f", 0.25, 0.25, 0.5], ["B", "4i", 0, 0.3329, 0]], "relaxed_in": "r²SCAN", "starting_structure": "a calculated one, made by putting other elements into a structure from the Materials Project or the Crystallography Open Database and relaxing it with the learned potential PET-OMat"}, "ground_state": {"method": "r²SCAN", "program": "dft", "energy_above_hull_meV_per_atom": 18, "magnetic_order": "none"}, "notes_on_the_results": {"notes": ["The DFT code found the electrons' ground state again for the spectrum, with its own PAW datasets, at the structure that an earlier build had relaxed. The spectrum's ε₁ includes, at each photon energy, the part from the empty bands above those that are summed, and from the atoms' cores where their datasets allow that.", "The free electrons' plasma energy is 4.55 eV (3.1 along a, 3.0 along b and 6.6 along c). The plasmon is given for light polarised along c, where the crystal conducts best. That polarisation's ε₁ first rises through zero at 2.78 eV, but with an ε₂ of 6.7 that is too damped to count as a plasmon. The lowest zero that is sharp, or has little loss, is the plasmon at 19.72 eV.", "Up to 8 eV, the mean ε₂ of the transitions between bands has a local peak of 8.3 at 7.0 eV. For light polarised along c, the ε₂ of the transitions between bands is already over 1 at 0.3 eV, the lowest energy that is looked at, so no onset is given. A clear window, in which it stays under 1 just above the plasmon, is looked for only where the plasmon lies under 5 eV.", "At 633 nm, by axis, ε is 10 + 24i along a, 4.1 + 26i along b and −11 + 14i along c. Depending on the polarisation, it reflects 52% along a, 55% along b and 67% along c, a contrast of 15 points.", "The absorption of a small sphere of it in water has no strong, clear peak between 0.5 and 5 eV, but rises to 50 μm² per μm³ by 5 eV. The sphere's plasmon needs ε₁ near −3.5 and a small ε₂.", "From 0.43 eV to 4.18 eV, ε₁ is negative for one polarisation and positive for another, and that is the widest of several such stretches. But to count as hyperbolic it has to be larger in size than ε₂ in both, and no such range is 0.05 eV wide. Within that stretch it comes nearest at 1.59 eV, where ε is 15 + 19i along a, 15 + 26i along b and −14 + 18i along c.", "ε₁ only grazes zero at the plasmon of 19.72 eV, so a small change in ε₁ would remove that crossing. At energies just above the plasmon it stays under 0.04, and it turns negative again at 20.34 eV. Its widest positive stretch after that is from 21.09 eV to the spectrum's end, at 24.00 eV."]}, "run_times": {"this_property": ["r²SCAN single point with independent-particle optics (6 atoms, 720 k-points, 48 empty bands, k·p interpolation between 360 of the k-points): 81 s on 16 vCPUs (Intel Xeon)."]}}